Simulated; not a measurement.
{"formula": "C12H8AgF6N6P", "space_group": "P-1", "property": "band gap under pressure", "method": {"name": "r²SCAN+rVV10, from cells of slightly less and more volume with the shape and atoms relaxed, at 0 K", "program": "dft", "known_error": "In our tests of r²SCAN on nine mostly stiff crystals without moments, the gap's dE/d ln V was on average 1.0 eV from the measured one and its dE/dP 7 meV per GPa, though a soft crystal's error per GPa can be many times that."}, "notes": ["Its molecules, chains or layers are only weakly bound to one another, so the modulus, and any slope per GPa, is rough.", "The remaining notes are on the crystal's structure and ground state.", "r²SCAN+rVV10 puts Cu's and Ag's filled d levels too high, so such a compound's gap is typically 0.6 to 1.1 eV too narrow, and can close."], "structure": {"cell": {"a": 7.39, "b": 7.347, "c": 7.712, "alpha": 64.16, "beta": 75.63, "gamma": 85.45}, "sites": [["Ag", "1a", 0, 0, 0], ["C", "2i", 0.1434, 0.6202, 0.9255], ["C", "2i", 0.3077, 0.7584, 0.8454], ["C", "2i", 0.3695, 0.1552, 0.313], ["C", "2i", 0.396, 0.9768, 0.291], ["C", "2i", 0.4271, 0.0614, 0.7988], ["C", "2i", 0.4801, 0.7094, 0.7564], ["P", "1g", 0, 0.5, 0.5], ["N", "2i", 0.0263, 0.3007, 0.0509], ["N", "2i", 0.1734, 0.4246, 0.9731], ["N", "2i", 0.282, 0.9321, 0.8656], ["H", "2i", 0.2338, 0.1891, 0.3831], ["H", "2i", 0.2823, 0.8682, 0.3414], ["H", "2i", 0.3994, 0.1984, 0.8201], ["H", "2i", 0.5048, 0.4313, 0.2582], ["F", "2i", 0.0448, 0.6635, 0.5733], ["F", "2i", 0.1433, 0.3469, 0.6173], ["F", "2i", 0.1695, 0.5977, 0.304]], "relaxed_in": "r²SCAN+rVV10", "starting_structure": "a measured one from the Crystallography Open Database"}, "values": {"gap_slope_with_pressure_meV_per_GPa": -131, "gap_slope_with_log_volume_eV": 2.01, "least_direct_gap_slope_with_log_volume_eV": 1.75, "hydrostatic_bulk_modulus_GPa": 15.4}, "ground_state": {"method": "r²SCAN+rVV10", "program": "dft", "energy_above_hull_meV_per_atom": 276, "band_gap_eV": 0.52, "magnetic_order": "none"}, "notes_on_the_results": {"notes": ["With 2% less and more volume (steps of 0.02 in ln V), and the shape and atoms relaxed, the pressure changes by +0.33 and −0.28 GPa, which is a bulk modulus of 15.4 GPa. Each 1% of volume changes a by 0.34%, b by 0.41% and c by 0.40%, and the angles too.", "The r²SCAN+rVV10 gap changes by −41 meV when squeezed and by +39 meV when stretched, so dE/d ln V is 2.01 eV and dE/dP is −130.7 meV per GPa.", "The least direct gap changes by −35 meV when squeezed and by +35 meV when stretched, so its dE/d ln V is 1.75 eV and its dE/dP is −113.6 meV per GPa."]}, "run_times": {"this_property": ["r²SCAN+rVV10 relaxation in a fixed cell, 11 runs (34 atoms, 120 k-points): from 29 s (2 steps) to 71 s (8 steps) on 16 vCPUs (AMD EPYC), summing to 9.9 min.", "r²SCAN+rVV10 single point with band energies, 3 runs (34 atoms, bands at 76 k-points): from 19 s (80 k-points) to 24 s (72 k-points) on 16 vCPUs (AMD EPYC), summing to 63 s.", "Together these used 2.9 vCPU-hours."]}}